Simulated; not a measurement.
{"formula": "Li8CeO6", "space_group": "R-3", "property": "Bader charges", "method": {"name": "r²SCAN, with Bader's analysis of the density", "program": "our DFT code", "known_error": "In our tests on over 100 crystals, our DFT code's and VASP's mean charges of an element differed by 0.01 e in the median, and by about 0.3 e at most, in perchlorates, where our DFT code's match a calculation with all the electrons."}, "notes": ["A Bader charge is not an oxidation state: in a salt it's usually smaller, and in an alloy it also counts how the atoms share the space.", "Our own script averages the atoms' charges, and gives any maximum of the density on a bond between two like atoms of a non-metal or metalloid to those atoms.", "The remaining notes are on the crystal's structure and ground state.", "The gap in r²SCAN is typically 20 to 30% too narrow, by our tests."], "structure": {"cell": {"a": 5.584, "c": 16.079}, "sites": [["Li", "6c", 0, 0, 0.3573], ["Li", "18f", 0.0195, 0.3109, 0.2093], ["Ce", "3a", 0, 0, 0], ["O", "18f", 0.0059, 0.3562, 0.7526]], "relaxed_in": "r²SCAN", "starting_structure": "a calculated one from the Materials Project"}, "values": {"mean_charges_e": {"Li": 0.88, "Ce": 2.25, "O": -1.55}, "mean_basin_volumes_Å3": {"Li": 3.0, "Ce": 15.4, "O": 17.5}}, "ground_state": {"method": "r²SCAN", "program": "our DFT code", "energy_above_hull_meV_per_atom": 16, "magnetic_order": "none"}, "run_times": {"this_property": ["Our DFT code, r²SCAN single point with Bader charges (15 atoms, 320 k-points): 13 s on 4 vCPUs (AMD EPYC)."]}}